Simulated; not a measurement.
{"formula": "Ba2AgIn2", "space_group": "C2/m", "property": "orbital make-up of the electronic states", "method": {"name": "r²SCAN, with Löwdin's projections of the states", "program": "our DFT code", "known_error": "In our tests on 61 crystals, our DFT code and VASP agreed within 0.05 eV on a centre and 1 point on a share nine times in ten, but another choice of orbitals often changes a share by 10 to 60% of itself, and typically moves a centre by 0.1 eV, or by 0.3 for an early metal's d and 0.7 for a metal's p."}, "notes": ["Our DFT code projects the states on free atoms' orbitals, made orthogonal by Löwdin's method, and our own script averages over energy, so counts and shares are approximate.", "A shell's centre is the mean energy of the middle 80% of its filled states, over all its element's atoms, and its marks are the means around their 10% and 90% points. Its count includes its share of the bonds, so a formally empty shell has one too.", "Energies are from the Fermi level, and states are counted down to −12 eV, or −17 for Ba 5p, In 5s and In 5p. A shell may have gaps between its marks, so its centre is a mean and needn't be a level. Weight in a distant band can pull a mark far out, and the centre too.", "Densities of states are of both spins, and are converged to about 5%, except beside narrow peaks and in dips. Those at the Fermi level are averaged over about 0.1 eV, so beside a steep edge they take in its tail.", "The rest of the states lies in shells that aren't named, such as most elements' outer s, or in no orbital, as between the atoms. Most metals' empty p shells aren't projected on, so their neighbours' counts and shares take in part of that weight.", "The empty d shell of Ba is projected on for the shares, and not for the counts.", "The d shell of Ba is wide enough to take in part of the neighbours' states, so its weight at the Fermi level can be too high.", "These states are calculated without spin–orbit coupling, which would split Ba 5p and In 5p."], "values": {"filled_shells": {"Ba 5p": {"electrons_per_atom": 6.0, "centre_eV": -14.21, "lower_mark_eV": -14.7, "upper_mark_eV": -13.9}, "Ag 4d": {"electrons_per_atom": 9.8, "centre_eV": -4.95, "lower_mark_eV": -5.3, "upper_mark_eV": -4.5}, "In 5s": {"electrons_per_atom": 1.4, "centre_eV": -5.29, "lower_mark_eV": -6.8, "upper_mark_eV": -2.3}, "In 5p": {"electrons_per_atom": 2.8, "centre_eV": -1.62, "lower_mark_eV": -6.0, "upper_mark_eV": -0.3}}, "states_at_the_fermi_level_per_eV_per_atom": 0.55, "mean_states_per_eV_per_atom_in_ranges_from_the_fermi_level": {"−1.5 to 0 eV": 0.65, "−0.3 to 0 eV": 0.51, "0 to 0.3 eV": 0.55, "0 to 1.5 eV": 0.63}, "shares_at_the_fermi_level_percent": {"Ba 5d": 44, "In 5p": 44, "In 5s": 2, "Ag 4d": 1, "the rest": 8}, "states_at_the_fermi_level_per_eV_per_atom_of_its_element": {"Ba 5d": 0.61, "Ag 4d": 0.031, "In 5s": 0.033, "In 5p": 0.61}}, "structure": {"cell": {"a": 12.839, "b": 5.315, "c": 10.277, "beta": 110.73}, "sites": [["Ba", "4i", 0.113, 0, 0.3963], ["Ba", "4i", 0.1578, 0, 0.0131], ["Ag", "4i", 0.2231, 0, 0.7293], ["In", "4i", 0.3988, 0, 0.3385], ["In", "4i", 0.4619, 0, 0.8504]], "relaxed_in": "r²SCAN", "starting_structure": "a calculated one from the Alexandria database"}, "ground_state": {"method": "r²SCAN", "program": "our DFT code", "energy_above_hull_meV_per_atom": 49, "magnetic_order": "none"}, "notes_on_the_results": {"notes": ["Within 1.5 eV of the Fermi level the density of states, per eV and atom and averaged over about 0.1 eV, is highest (0.91) at +1.15 eV. Within 1.5 eV of the Fermi level it is lowest (0.19) at +0.45 eV."]}, "run_times": {"this_property": ["Our DFT code, r²SCAN single point with density of states, 2 runs (10 atoms, 196 k-points, 1,372-point k-mesh for the density of states): 63 to 64 s each on 16 vCPUs (AMD EPYC).", "Of these, the runs added for the analysis of the shells (methods run: r²SCAN) used 17 vCPU-minutes.", "Of these, the runs added for the analysis of the Fermi level (methods run: r²SCAN) used 17 vCPU-minutes.", "A calculation may also rest on runs that weren't added for it."]}}